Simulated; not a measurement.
{"formula": "Y3TiBi5", "space_group": "P6_3/mcm", "property": "relaxed structure and formation energy", "method": {"name": "r²SCAN+rVV10", "program": "dft"}, "notes": ["A learned potential took the relaxation's first steps, and DFT finished it. No distortion of lower symmetry was looked for, except any that an order of spins or orbitals brings, so the crystal may be unstable against one.", "The hull is built from a list of measured and predicted phases of these elements, in the same method. Most of those were relaxed by a learned potential and then loosely by DFT, which in a few left the potential's cell as it was.", "In our tests the cohesive energies of 22 transition metals missed by 0.4 eV per atom on average, and a compound carries its elements' errors in proportion.", "Without spin–orbit coupling, which lowers free atoms of Tl, Pb, Bi and Po, the cohesive energy is too high.", "The states at the Fermi level are averaged over about 0.1 eV.", "A label such as Bi1 counts that element's sites, in the structure's order.", "The formation energy is relative to hcp Y (ferromagnetic in r²SCAN+rVV10, unlike the real metal; the moments lower that metal by about 40 meV per Y atom), ω-Ti (lower in r²SCAN+rVV10 than its usual form) and rhombohedral Bi.", "Our list of phases has no other structure of this formula, so none was compared."], "values": {"formation_energy_eV_per_atom": -0.757, "energy_above_hull_meV_per_atom": 72, "cohesive_energy_eV_per_atom": 4.17, "band_gap_eV": 0.0, "states_at_fermi_level_per_eV_per_atom": 0.35, "unenhanced_sommerfeld_coefficient_mJ_per_K2_per_mol_of_atoms": 0.82, "density_g_per_cm3": 9.28, "volume_Å3_per_atom": 27.03, "magnetic_order": "none", "formation_energy_with_spin_orbit_eV_per_atom": -0.75, "band_gap_with_spin_orbit_eV": 0.0, "states_at_fermi_level_with_spin_orbit_per_eV_per_atom": 0.35, "dimensions_of_bonding": 3, "is_polar": false, "nearest_neighbours_Å": {"Ti–Bi": 2.91, "Bi–Bi": 3.16, "Y–Bi": 3.18}, "neighbours": {"Y": "9 Bi at 3.18 to 3.39 Å and 2 Y at 3.88 Å", "Ti": "6 Bi at 2.91 Å and 2 Ti at 3.16 Å", "Bi1": "2 Bi at 3.16 Å and 6 Y at 3.34 Å", "Bi2": "2 Ti at 2.91 Å and 5 Y (2 at 3.18, 2 at 3.36 and 1 at 3.39 Å)"}, "shortest_distances_of_other_pairs_Å": {"Y–Ti": 3.92}, "lowest_mixture_of_other_formulas": [{"formula": "YBi", "space_group": "Fm-3m", "share_of_atoms": 0.667, "formation_energy_eV_per_atom": -1.141, "structure_is_from": "the Materials Project"}, {"formula": "TiBi2", "space_group": "I4/mcm", "share_of_atoms": 0.333, "formation_energy_eV_per_atom": -0.205, "structure_is_by_analogy": true}], "energy_above_that_mixture_meV_per_atom": 72}, "structure": {"cell": {"a": 9.425, "c": 6.324}, "sites": [["Y", "6g", 0.3811, 0, 0.25], ["Ti", "2b", 0, 0, 0], ["Bi", "4d", "1/3", "2/3", 0], ["Bi", "6g", 0.7406, 0, 0.25]], "relaxed_in": "r²SCAN+rVV10", "before_relaxation": {"source": "a guess, made by putting other elements into another crystal's structure, and relaxing or resizing it with learned potentials", "space_group": "P6_3/mcm", "cell": {"a": 9.53, "c": 6.369}, "sites": [["Y", "6g", 0.3829, 0, 0.25], ["Ti", "2b", 0, 0, 0], ["Bi", "4d", "1/3", "2/3", 0], ["Bi", "6g", 0.7434, 0, 0.25]]}}, "notes_on_the_results": {"notes": ["The values with spin–orbit coupling rest on a further run, with no atom moved. All the others leave it out. The coupling's change in the states at the Fermi level is only rough, above all near a band's edge, since its tetrahedra aren't corrected for the bands' curvature.", "The relaxed crystal is itself among the listed phases, one built by analogy with a form of La₃TiBi₅.", "No lower state came from starting with parallel or opposed spins."], "on_the_method": {"known_error": "On compounds with a large volume per atom in our tests, it missed measured formation enthalpies by 0.06 eV per atom and volumes by 1.7% on average. Its competing phases and elements may have used any of our builds. Put on one zero, their energies agreed within 0.13 meV per atom in nine of ten, but about one magnetic run in fifty ended in another state."}}, "run_times": {"relaxation_and_ground_state": ["The learned potential PET-MAD, first guess at the structure, which DFT may not use (18 atoms): 19 s on 4 vCPUs (Intel Xeon).", "r²SCAN+rVV10 single point, 2 runs (18 atoms): 20 s (96 k-points, light settings) and 27 s (36 k-points, spin-polarised) on 4 vCPUs (Intel Xeon).", "r²SCAN+rVV10 single point, 7 runs: from 8 s (18 atoms, 96 k-points, spin-polarised, light settings) to 58 s (36 atoms, 48 k-points, spin-polarised, light settings) on 16 vCPUs, summing to 2.8 min.", "r²SCAN+rVV10 relaxation, 2 runs (18 atoms): 13 s (216 k-points, 4 steps) and 21 s (96 k-points, 6 steps) on 16 vCPUs (Intel Xeon).", "r²SCAN+rVV10 single point with band energies (18 atoms, 175 k-points, bands at 72 k-points): 26 s on 16 vCPUs (Intel Xeon).", "r²SCAN+rVV10 single point with density of states (18 atoms, 45 k-points, 360-point k-mesh for the density of states): 16 s on 16 vCPUs (Intel Xeon).", "r²SCAN+rVV10+SOC single point with density of states (18 atoms, 45 k-points, 360-point k-mesh for the density of states): 54 s on 16 vCPUs (Intel Xeon).", "Together these used 84 vCPU-minutes."]}}